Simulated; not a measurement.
{"formula": "LaZnGa4", "space_group": "P6/mmm", "property": "optical response and colour of a metal", "method": {"name": "r²SCAN", "program": "dft", "known_error": "In our tests on 21 metals, its reflectance near 633 nm missed the measured one by 4 percentage points in the median, but by 19 to 28 in copper, TiN and AuAl₂, and in an earlier test by 38 in VN."}, "notes": ["The spectrum is that of independent particles, without local fields or spin–orbit coupling. The free electrons' damping isn't calculated, but taken as 0.1 eV. The transitions between bands are smeared by 0.1 eV, and their lifetimes, which would smooth peaks and dips, are left out.", "A reflectance is a flat surface's at normal incidence, and the colour is that of its mirror reflection in daylight. They and ε are means over polarisations. The film is free-standing and has that mean ε, and the sunlight is AM1.5G. The sphere is far smaller than the wavelength, and a value for a range is a mean over photon energy.", "r²SCAN misplaces the f levels of La, so the transitions from or to them are unreliable.", "The lowest plasmon is taken as the first energy at which ε₁ rises through zero with an ε₂ under 2, or under 5 if that zero is sharp. The strongest peak of energy loss can lie far higher. Over 8 eV ε₁ often grazes zero, so the plasmon can be many eV wide, and another zero could have counted. Its energy hasn't been tested against measurement."], "values": {"unscreened_plasma_energy_of_free_electrons_eV": 5.36, "least_unscreened_plasma_energy_over_polarisations_eV": 3.75, "polarisation_of_plasmon_and_onset": "across c", "lowest_plasmon_eV": 13.34, "interband_onset_eV": null, "reflectance_percent": {"450 nm": 64, "550 nm": 69, "633 nm": 71, "650 nm": 71}, "permittivity_at_633_nm": {"ε1": -18, "ε2": 26}, "interband_ε2": {"0.5 eV": 84, "0.75 eV": 95, "1 eV": 76, "1.25 eV": 59, "1.5 eV": 34, "2 eV": 25, "3 eV": 14, "5 eV": 8.5}, "plasmonic_quality_−ε1/ε2_at_633_nm": 0.67, "colour_CIELAB": {"L*": 86, "a*": 0, "b*": 4, "C*": 4}, "sunlight_absorbed_by_an_opaque_piece_percent": 27, "daylight_through_a_10_nm_film_percent": 17, "width_of_hyperbolic_range_eV": 0.0, "absorption_of_a_small_sphere_in_water_um2_per_um3": {"400 to 700 nm": 11, "700 to 1350 nm": 2.6}, "mean_interband_ε2_from_800_to_2500_nm": 71}, "structure": {"cell": {"a": 4.48, "c": 6.782}, "sites": [["La", "1a", 0, 0, 0], ["Zn", "1b", 0, 0, 0.5], ["Ga", "4h", "1/3", "2/3", 0.2973]], "relaxed_in": "r²SCAN", "starting_structure": "a calculated one from the Open Quantum Materials Database"}, "ground_state": {"method": "r²SCAN", "program": "dft", "energy_above_hull_meV_per_atom": 92, "magnetic_order": "none"}, "notes_on_the_results": {"notes": ["The free electrons' plasma energy is 5.36 eV (6.0 across c and 3.8 along c). The plasmon is given for light polarised across c, where the crystal conducts best. With the transitions between bands, the lowest plasmon lies at 13.34 eV, where that polarisation's ε₁ rises through zero and ε₂, with the free electrons' part, is 0.25.", "For light polarised across c, the ε₂ of the transitions between bands is already over 1 at 0.3 eV, the lowest energy that is looked at, so no onset is given. A clear window, in which it stays under 1 just above the plasmon, is looked for only where the plasmon lies under 5 eV.", "At 633 nm, by axis, ε is −23 + 29i across c and −6.5 + 20i along c. Depending on the polarisation, it reflects 76% across c and 61% along c, a contrast of 15 points.", "The absorption of a small sphere of it in water has no strong, clear peak between 0.5 and 5 eV, but rises to 59 μm² per μm³ by 5 eV. The sphere's plasmon needs ε₁ near −3.5 and a small ε₂.", "From 0.44 eV to 1.17 eV, ε₁ is negative for one polarisation and positive for another, and that is the widest of several such stretches. But to count as hyperbolic it has to be larger in size than ε₂ in both, and no such range is 0.05 eV wide. Within that stretch it comes nearest at 0.58 eV, where ε is −55 + 124i across c and 25 + 57i along c."]}, "run_times": {"this_property": ["r²SCAN single point with independent-particle optics (6 atoms, 700 k-points, 87 bands, k·p interpolation between the k-points): 53 s on 4 vCPUs (AMD EPYC)."]}}